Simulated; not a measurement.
{"formula": "BaCuSeF", "space_group": "P4/nmm", "property": "Bader charges", "method": {"name": "r²SCAN, with Bader's analysis of the density", "program": "our DFT code", "known_error": "In our tests on over 100 crystals, our DFT code's and VASP's mean charges of an element differed by 0.01 e in the median, and by about 0.3 e at most, in perchlorates, where our DFT code's match a calculation with all the electrons."}, "notes": ["A Bader charge is not an oxidation state: in a salt it's usually smaller, and in an alloy it also counts how the atoms share the space.", "Our own script averages the atoms' charges, and gives any maximum of the density on a bond between two like atoms of a non-metal or metalloid to those atoms.", "The remaining notes are on the crystal's structure and ground state.", "r²SCAN puts Cu's and Ag's filled d levels too high, so such a compound's gap is typically 0.6 to 1.1 eV too narrow, and can close."], "structure": {"origin_choice": 2, "cell": {"a": 4.221, "c": 9.174}, "sites": [["Ba", "2c", 0.25, 0.25, 0.3289], ["Cu", "2a", 0.75, 0.25, 0], ["Se", "2c", 0.25, 0.25, 0.8484], ["F", "2b", 0.75, 0.25, 0.5]], "relaxed_in": "r²SCAN", "starting_structure": "a calculated one from the Materials Project"}, "values": {"mean_charges_e": {"Ba": 1.57, "Cu": 0.35, "Se": -1.06, "F": -0.85}, "mean_basin_volumes_Å3": {"Ba": 24.2, "Cu": 14.2, "Se": 28.6, "F": 14.7}}, "ground_state": {"method": "r²SCAN", "program": "our DFT code", "energy_above_hull_meV_per_atom": 0, "magnetic_order": "none"}, "run_times": {"this_property": ["Our DFT code, r²SCAN single point with Bader charges (8 atoms, 256 k-points): 6 s on 4 vCPUs (AMD EPYC)."]}}